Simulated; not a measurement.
{"title": "GaCl₃(g) → GaCl₂* + Cl*, at the two atoms of one dimer (bare Ge and bare Ge) on otherwise H-covered Ge(001)-2×1", "sort": "dissociative adsorption", "process": "epitaxy on Ge from the vapour, or its doping, pretreatment or contamination", "equation": "GaCl₃(g) → GaCl₂* + Cl*", "surface": "H-covered Ge(001)-2×1: rows of dimers, eight to a cell. Each dangling bond bears H, except at the reacting site. The site is the two atoms of one dimer (Ge and Ge), which are bare. What it costs to uncover a site isn't counted. In the equation, * marks a group on the surface.", "molecules": ["gallium trichloride"], "series": [{"series": "dissociative adsorption, as the reaction changes (crystal: Ge; face: (001)-2×1; cover of the other sites: H; at the two atoms of one dimer (bare Ge and bare Ge))", "what_changes": "the reaction", "here": "GaCl₃(g) → GaCl₂* + Cl*"}, {"series": "dissociative adsorption, as the crystal changes (reaction: GaCl₃(g) → GaCl₂* + Cl*; face: (001)-2×1; cover of the other sites: H; site: the two atoms of one dimer)", "what_changes": "the crystal", "here": "Ge, at the two atoms of one dimer (bare Ge and bare Ge)"}, {"series": "dissociative adsorption, as the face changes (reaction: GaCl₃(g) → GaCl₂* + Cl*; crystal: Ge; cover of the other sites: H)", "what_changes": "the face", "here": "(001)-2×1, at the two atoms of one dimer (bare Ge and bare Ge)"}, {"series": "dissociative adsorption, as the cover of the other sites changes (reaction: GaCl₃(g) → GaCl₂* + Cl*; crystal: Ge; face: (001)-2×1; at the two atoms of one dimer (bare Ge and bare Ge))", "what_changes": "the cover of the other sites", "here": "H"}, {"series": "dissociative adsorption, as the site's atoms change (reaction: GaCl₃(g) → GaCl₂* + Cl*; crystal: Ge; face: (001)-2×1; cover of the other sites: H; site: the two atoms of one dimer)", "what_changes": "the site's atoms", "here": "at the two atoms of one dimer (bare Ge and bare Ge)"}], "method": {"slab": "The slab has 7 atomic layers, and was built at the bulk's r²SCAN+rVV10 lattice constants. Its lowest two layers are held, as is the underside's ending of H. The top's reconstruction and cover were chosen, and weren't tested against others. For this record DFT relaxed all but the 64 held atoms of the slab's 158 (Ge₁₁₂H₄₆), in a periodic cell of 16.00 by 16.00 Å at 90° (2.56 nm²) that is 27.5 Å high.", "dft": "Plane-wave PAW DFT in our DFT code, with a cutoff of 510 eV (around which the plane waves fade out), the single k-point (0.25, 0.25), Gaussian smearing of 0.02 eV and a dipole correction. Each gas is one molecule in a box, at the same cutoff. Structures were converged on r²SCAN+rVV10's own forces, to 0.03 eV/Å unless a doubt says otherwise, by our optimiser, in which a learned potential only chooses the next point. Each energy is then a single point with a search for lower electronic states, magnetic ones included. The values in HSE06-D3(BJ), rev-vdW-DF2 and RPBE are such single points on r²SCAN+rVV10's structures, and not those methods' own minima or saddles. RPBE has no dispersion term, so can put a state that dispersion binds, as it does a large adsorbed molecule, far too high.", "search": "Paths were searched with the potential PET-MAD (PET-MAD-S 1.6, learned from r²SCAN without spin), with D3(BJ) added. From 2 choices of reacting atoms it relaxed 112 poses with the bonds half made, tried to climb from 16 of them to saddles, and drove the bonds from 10 other starts, and found 5 paths, repeats included. 3 of the lowest paths were then tried in DFT. The record gives one that runs downhill from the gas if there is one, and otherwise the lowest, preferring those without side reactions. A lower path, or another reaction altogether, may exist. Any barrier between the gas and the path's start wasn't searched for in DFT.", "clusters": "A value “on a cluster” is the slab's in HSE06-D3(BJ), plus the named method's less HSE06-D3(BJ)'s on H12Cl3GaGe9, which is cut from each structure around the reacting atoms, with H on its 12 cut bonds. A gas is its own cluster. Those runs are our DFT code's, all-electron and scalar-relativistic, with the functionals in x2c-TZVPPall with added diffuse functions, and with no counterpoise correction. Whatever the cluster leaves out, such as most of a molecule's binding by dispersion, stays the hybrid's.", "warnings": "The optimiser's points go through the program's interface for dynamics, which can warn of a trajectory's energy whenever the search jumps to an unrelated structure. A real change of electronic state at a given structure shows against its single point, and is then listed as a doubt."}, "known_errors": ["This sort of step missed our check against measurements. Against 3 measured activation energies of hydrides' and HCl's sticking on Si(001) and Ge(001), with zero-point terms added and the lowest of our mechanisms for each, r²SCAN+rVV10 was off by 0.33 eV on average (98% of their mean size), and too low in each. On the same structures the error was 0.26 eV (77%) in HSE06-D3(BJ), 0.21 eV (62%) in rev-vdW-DF2, 0.19 eV (57%) in RPBE. An apparent activation energy of sticking is only a rough measure of the saddle's energy from the gas.", "In 94 random steps of this kind, a second search with two to four times the tries found a path more than 0.1 eV lower, or one with no barrier, in 6, where barriers averaged 1.0 eV. Six slower ones hadn't ended, and neither search can find a mechanism that wasn't among its routes.", "On our structures, mostly of non-metals, VASP's single points repeated 133 of r²SCAN+rVV10's barriers to 0.008 eV on average (1% of their mean size), and 159 reaction energies to 0.012 eV (1%). A finer k-mesh moved such values by under 0.01 eV on average (under 1%), and by 0.17 eV at most.", "Energies are electronic ones, extrapolated to no smearing, with no zero-point, thermal or entropy terms and no spin–orbit coupling. They hold for this slab and coverage, and the slab's size wasn't varied for this case."], "reacting_bonds": {"site_and_mechanism": "GaCl₂ goes to a surface Ge atom and Cl to the other", "bonds_to_form": ["Ga159–Ge12", "Cl160–Ge11"], "bonds_to_break": ["Ga159–Cl160"]}, "outcome": "No saddle was found, and the barrier is unknown. The path's start and end are nearly one structure, at -2.20 eV from the reactants apart, and the way there wasn't calculated.", "values": [{"quantity": "barrier", "definition": "No saddle was found, in r²SCAN+rVV10. The other methods didn't test that.", "eV": null}, {"quantity": "reaction energy", "definition": "The energy of the path's end less that of the reactants apart. It's negative where the step releases energy. The product is the minimum in which this path ends, and may not be the lowest.", "eV": null, "withheld_because": ["The path's end isn't the equation's product, since Ga159–Cl160 formed again as it relaxed."]}, {"quantity": "reaction energy to the lowest product found", "definition": "The same equation's energy, to the lowest product of a separate search over sites and conformers, which a learned potential proposed and DFT relaxed. No path to that product was calculated. This case's series take this value. Its route or site, before it relaxed: GaCl₂ goes to a surface Ge atom and Cl to the other. In it Ge11 is bonded to Cl160, Ge27, Ge23 and Ge12; Ge12 is bonded to Ga159, Ge24, Ge28 and Ge11; Ga159 is bonded to Cl162, Cl161 and Ge12; Cl160 is bonded to Ge11.", "eV": {"r²SCAN+rVV10": -2.1, "HSE06-D3(BJ)": -2.28, "rev-vdW-DF2": -1.81, "RPBE": -1.21}, "agreement": "The slab's 3 methods with dispersion agree on the sign, and span 0.47 eV, or 22% of r²SCAN+rVV10's value. RPBE, without dispersion, has the same sign as r²SCAN+rVV10."}], "states": {"about": "All of these are r²SCAN+rVV10's, unless a key names another method. An atom's number is its place in the cell, and a bonded neighbour is any atom within about 1.3 times the sum of the covalent radii, which at a saddle can be a mere contact. Bader's charges are left out where their basins were doubtful, and on a slab with covalent bonds between like atoms, where their signs can mislead. Löwdin's are on another scale, and are too positive by the electrons that their orbitals miss, as their mean shows. A slab's gap and edges are those of the whole thin slab at its k-points, surface states and underside included, so they aren't the material's own. Those points omit Γ, so they can overstate even the slab's gap, and serve only to compare states. Where a molecule has no bound empty level, its LUMO is a state of its box. The dipole is the whole cell's, and is positive where its positive end is on top.", "in_order": [{"state": "the surface before the step", "is": "a minimum", "bonded_neighbours_Å": {"Ge11": "Ge23 2.43, Ge27 2.44, Ge12 2.50", "Ge12": "Ge11 2.50, Ge28 2.52, Ge24 2.52"}, "loewdin_charges_e": {"Ge11": 0.21, "Ge12": -0.1, "mean of all atoms": 0.03}, "gap_eV": {"r²SCAN+rVV10": 1.12, "HSE06-D3(BJ)": 1.5}, "band_edges_from_the_vacuum_eV": {"r²SCAN+rVV10": {"highest_filled": -5.08, "lowest_empty": -3.97}, "HSE06-D3(BJ)": {"highest_filled": -5.24, "lowest_empty": -3.74}}, "dipole_e_Å": 0.15}, {"state": "the arriving gas", "is": "a molecule of GaCl₃", "lengths_Å": {"Ga159–Cl160": 2.1}, "bonded_neighbours_Å": {"Ga159": "Cl160 2.10, Cl161 2.10, Cl162 2.10", "Cl160": "Ga159 2.10"}, "loewdin_charges_e": {"Ga159": 0.85, "Cl160": -0.21, "mean of all atoms": 0.05}, "homo_lumo_gap_eV": {"r²SCAN+rVV10": 5.66, "HSE06-D3(BJ)": 6.6}}, {"state": "the path's end", "is": "a minimum", "lengths_Å": {"Ga159–Ge12": 2.42, "Cl160–Ge11": 2.3, "Ga159–Cl160": 2.57}, "bonded_neighbours_Å": {"Ge11": "Cl160 2.30, Ge27 2.44, Ge23 2.44, Ge12 2.49", "Ge12": "Ga159 2.42, Ge24 2.45, Ge28 2.45, Ge11 2.49", "Ga159": "Cl162 2.15, Cl161 2.15, Cl160 2.57, Ge12 2.42", "Cl160": "Ge11 2.30, Ga159 2.57"}, "loewdin_charges_e": {"Ge11": 0.27, "Ge12": -0.08, "Ga159": 0.56, "Cl160": -0.18, "mean of all atoms": 0.03}, "gap_eV": {"r²SCAN+rVV10": 1.79, "HSE06-D3(BJ)": 2.18}, "dipole_e_Å": -0.56}]}, "structures": {"about": "Positions in Å of the reacting groups and the atoms that hold them, with the vacuum along +z. The slab is periodic in its plane, so two bonded atoms may be printed a cell apart. The minima and saddles are r²SCAN+rVV10's.", "the path's end": "Ge11 8.84 8.00 15.13; Ge12 11.32 8.00 15.32; Ge23 8.09 5.93 14.06; Ge24 11.90 5.97 14.08; Ge27 8.09 10.07 14.06; Ge28 11.91 10.03 14.08; Ga159 11.02 8.00 17.73; Cl160 8.47 8.01 17.40; Cl161 11.29 9.82 18.85; Cl162 11.27 6.19 18.86"}, "run_times": ["relaxations with the learned potential PET-MAD and D3(BJ) (158 atoms): 27 s on 8 vCPUs (Intel Xeon).", "search for the step's paths with the learned potential PET-MAD and D3(BJ) (162 atoms): 2,273 s on 16 vCPUs (AMD EPYC).", "r²SCAN+rVV10 relaxation in our DFT code, with the learned potential PET-MAD choosing the steps, 5 runs (158 to 162 atoms): 108 to 1,200 s each on 16 vCPUs (AMD EPYC, Intel Xeon).", "r²SCAN+rVV10 single point in our DFT code, with a search for lower electronic states, 6 runs (158 to 162 atoms): 316 to 987 s each on 16 vCPUs (AMD EPYC, Intel Xeon).", "r²SCAN+rVV10 relaxation of a molecule in our DFT code, with the learned potential PET-MAD choosing the steps (4 atoms): 15 s on 8 vCPUs (AMD EPYC).", "r²SCAN+rVV10 single point of a molecule in our DFT code, with a search for lower electronic states (4 atoms): 17 s on 8 vCPUs (AMD EPYC).", "r²SCAN+rVV10 search for saddles and their ends in our DFT code, with the learned potential PET-MAD choosing the steps (162 atoms): 12,522 s on 16 vCPUs (Intel Xeon 6975P-C).", "rev-vdW-DF2 single point of a molecule in our DFT code, with a search for lower electronic states (4 atoms): 13 s on 8 vCPUs (AMD EPYC).", "RPBE single point of a molecule in our DFT code, with a search for lower electronic states (4 atoms): 8 s on 8 vCPUs (AMD EPYC).", "HSE06-D3(BJ) single point of a molecule in our DFT code, with a search for lower electronic states (4 atoms): 15 s on 8 vCPUs (AMD EPYC).", "rev-vdW-DF2 single point in our DFT code, with a search for lower electronic states, 3 runs (158 to 162 atoms): 143 to 877 s each on 16 vCPUs (AMD EPYC, Intel Xeon).", "RPBE single point in our DFT code, with a search for lower electronic states, 3 runs (158 to 162 atoms): 138 to 441 s each on 16 vCPUs (AMD EPYC, Intel Xeon).", "HSE06-D3(BJ) single point in our DFT code, with a search for lower electronic states (158 atoms): 40 s on one H200.", "HSE06-D3(BJ) single point in our DFT code, with a search for lower electronic states, 2 runs (162 atoms): 41 to 45 s each on one H100.", "r²SCAN+rVV10 force constants by finite differences in our DFT code, 2 runs (158 to 162 atoms): 803 to 1,906 s each on 16 vCPUs (AMD EPYC).", "r²SCAN+rVV10 force constants by finite differences in our DFT code (4 atoms): 50 s on 8 vCPUs (AMD EPYC).", "search for the lowest product with the learned potential PET-MAD and D3(BJ) (162 atoms): 355 s on 16 vCPUs (AMD EPYC).", "ωB97M-V single point in our DFT code, with a search for lower electronic states (162 atoms): 124 s on one H100.", "single points of a molecule or a capped cluster in HSE06-D3(BJ), ωB97M-V, r²SCAN+rVV10, in a triple-zeta basis, in our DFT code, 2 runs (4 to 21 atoms): 9 to 26 s each on 8 vCPUs (AMD EPYC).", "single points of a molecule or a capped cluster in HSE06-D3(BJ), ωB97M-V, r²SCAN+rVV10, in a triple-zeta basis, in our DFT code (25 atoms): 32 s on 16 vCPUs (AMD EPYC)."]}